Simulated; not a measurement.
{"fragment": "CH3CH2OH", "formula": "C2H6O", "covered_by": "tmm*, 3 in the cell, or 2.9 a nm²", "abbreviations": {"tmm": "trimethylenemethane, C4H6"}, "face": "Ru(0001)", "about": "Part of a network of reactions for the thermal atomic layer deposition of Ru on itself. The slab was cut from the crystal at rev-vdW-DF2's lattice (a = 2.711, c = 4.276 Å), and is 6.4 Å thick, with its lowest 50% of atoms held. In rev-vdW-DF2's tests of this slab with Cl, CO and an adatom, a finer k-mesh than the energies' moved an energy of adsorption by up to 0.01 eV (0.5%), a wider cell (where the site was the same) by 0.01 eV (0.6%), and more held layers by 0.07 eV (3.3%), where the percentages are of those energies' mean size.", "method": "Plane-wave PAW DFT in our DFT code. rev-vdW-DF2 made the structures and vibrations, from starts that learned potentials proposed, and r²SCAN+rVV10, optB88-vdW and RPBE are single points on those structures. optB88-vdW is close kin to rev-vdW-DF2, so their agreement shows little. RPBE has no dispersion, so it binds large fragments too weakly, to the slab and to each other. A star marks what is adsorbed. Energies are electronic, with no zero-point energy unless they say so. PET-MAD ran with D3 dispersion. The slab is Ru64, with its lowest 32 atoms held, in a cell of 1.02 nm² by 25 Å, with a dipole correction. Its k-mesh is 2×2 shifted for structures and 3×3 shifted for energies, which are extrapolated from a Gaussian smearing of 0.2 eV. Each energy had a search for lower electronic states. rev-vdW-DF2's also tested for a magnet, and the other methods have spin only where it found one. In a bond or a structure the slab's atoms are marked (s) and the layer's (l), and z is from the slab's highest atom under the layer alone. Atoms count as bonded within 1.22 times the sum of their covalent radii plus 0.1 Å, and hollows of different stacking aren't told apart. Wavenumbers are with the slab held still, so by the reduced mass the stretch of a bond to one of its atoms is too low, by up to about half where that atom is much the lighter. The layer is held still too, so the stretch of a heavy atom's bond to one of its light atoms can be several times too low. The layer's copies are spectators, and whatever the equation names is added to them. Every structure has that same count, which stay whole on the slab but are arranged anew, and its energy is taken against the layer alone, as its own search arranged it, which needn't be the lowest way. What is added can squeeze the spectators into the rest of a small cell, which can cost more than on a wide face at this coverage. Only a metal atom that is added, bare or in a complex, may bond to spectators, and not if one of its ligands is their like. Any other bond to one counts as another species, and so as another step. Whether such a layer would form, or last at a process's temperature, isn't tested here.", "the_layer_alone_in_rev-vdW-DF2": {"copies_by_their_bonds": {"C to 1 Ru (×3)": 2, "C to 1 Ru (×4)": 1}}, "known_errors": ["Against 9 binding energies of H, O and small molecules on Ru, Rh and Ir, derived from measurements, the mean absolute error was 0.33 eV (29% of the mean size) in rev-vdW-DF2, 0.49 (43%) in r²SCAN+rVV10, 0.33 (29%) in optB88-vdW and 0.29 (25%) in RPBE. In rev-vdW-DF2, all of them were too strong. RPBE's error is mostly that of NH₃ and two alkanes, which it binds too weakly or not at all. In rev-vdW-DF2, 7 differences between them of over 0.2 eV (0.61 on average) were 25% off, and 100% had the right sign. So rev-vdW-DF2 missed our pass mark (0.2 eV and 25%, with differences under 50% off and 85% right in sign). Trends between faces are barely tested. No measured case had a halogen, a precursor or a large ligand, or was on Mo or a compound.", "That check is of clean faces. Among spectators only two values were checked, water's binding among O on Ru and CO's barrier to burning among O on Rh (with 0.44 of a layer, against the measured 0.5), and the mean absolute error was 0.18 eV (20% of the mean size) in rev-vdW-DF2, 0.33 (37%) in r²SCAN+rVV10, 0.18 (21%) in optB88-vdW and 0.27 (30%) in RPBE. These are too few for a pass.", "A lower arrangement may exist. A fragment that is no step's reactant has seldom had such a start.", "Of 161 random states and tops on covered faces, a search twice as long from another seed found one lower by over 0.1 eV for 29 (18%), by 1.12 eV at most, and only a higher one for 25. It found one for 1 of the 2 that had none.", "In 14 random cases with no spin in the narrower cells, VASP's r²SCAN+rVV10 gave the saddles' heights over their two ends within 0.008 eV of this program's on average (1.0% of their mean size), and 0.04 eV at worst."], "search": "The learned potential PET-MAD relaxed 72 starts, and then 32 changes to the lowest. Another learned potential relaxed the lowest again. DFT relaxed 5 of the proposed structures.", "reaction": "CH3CH2OH(g) → CH3CH2OH*", "its_energy_eV": {"covered": {"rev-vdW-DF2": -0.32, "r²SCAN+rVV10": -0.37, "optB88-vdW": -0.41, "RPBE": 0.09, "range": "0.50 eV, 168% of their mean size (0.09 eV without RPBE)", "signs": "differ, but only by RPBE's"}, "clean": {"rev-vdW-DF2": -0.83, "r²SCAN+rVV10": -1.02, "optB88-vdW": -0.88, "RPBE": -0.03}}, "rise_from_the_clean_face_eV": {"rev-vdW-DF2": 0.52, "r²SCAN+rVV10": 0.65, "optB88-vdW": 0.47, "RPBE": 0.12, "range": "0.53 eV, 120% of their mean size (0.18 eV without RPBE)", "signs": "agree"}, "in_rev-vdW-DF2": {"bonded": "it lies clear of the slab", "bonded_on_the_clean_face": "O to 1 Ru", "bonds_to_the_slab_Å": "none, and the nearest contact is 4.36 Å", "own_bonds_Å": {"C1–H2": 1.1, "C1–H3": 1.1, "C1–H4": 1.1, "C1–C5": 1.52, "C5–H6": 1.1, "C5–H7": 1.11, "C5–O8": 1.44, "O8–H9": 0.97}, "bader_charge_e": -0.01, "bader_charges_e": {"C1": 0.02, "H2": -0.01, "H3": -0.0, "H4": 0.01, "C5": 0.5, "H6": 0.02, "H7": -0.01, "O8": -1.06, "H9": 0.53}, "work_function_eV": {"the_layer_alone": 4.04, "with_it": 3.58}, "wavenumbers_cm-1": "17 38 54 68 73 108 261 302 415 781 859 1027 1033 1098 1237 1319 1355 1367 1437 1439 1461 2899 2935 2979 3003 3016 3655", "to_the_nearest_spectators_Å": ["H4–H(l) 2.44", "O8–H(l) 2.52", "O8–H(l) 2.52"], "structure_Å": "C1 0.00 0.00 5.54; H2 -0.17 1.03 5.90; H3 -0.39 -0.69 6.31; H4 -0.58 -0.15 4.62; C5 1.48 -0.25 5.30; H6 1.64 -1.28 4.93; H7 2.05 -0.14 6.24; O8 2.03 0.60 4.28; H9 1.89 1.53 4.55; H(l) -1.35 -0.08 2.30; H(l) 3.17 2.02 2.54; H(l) 3.17 -0.87 2.59"}, "notes": ["CH3CH2OH* is bound differently on the clean face (O to 1 Ru), so the two faces' values are of unlike states."], "run_times": ["a search for a fragment's layers with the learned potential PET-MAD (124 atoms): 1,843 s on 16 vCPUs (AMD EPYC).", "anneals by molecular dynamics, and relaxations with a learned potential, and not DFT (94 atoms): 102 s on one shared H100.", "relaxations with a learned potential, and not DFT, 2 runs (94 to 103 atoms): 1 s each on one shared H100.", "rev-vdW-DF2 relaxation of a slab in our DFT code, 9 runs (94 to 103 atoms): 94 to 761 s each on 16 vCPUs (AMD EPYC, Intel Xeon).", "rev-vdW-DF2 single point on a slab in our DFT code, with a search for lower electronic states, 3 runs (94 to 103 atoms): 31 to 703 s each on 16 vCPUs (AMD EPYC, Intel Xeon).", "a search for a fragment's poses with the learned potential PET-MAD (73 atoms): 153 s on 16 vCPUs (AMD EPYC).", "a search for a fragment's poses among spectators with the learned potential PET-MAD (103 atoms): 475 s on 16 vCPUs (AMD EPYC).", "r²SCAN+rVV10 single point on a slab in our DFT code, with a search for lower electronic states, 2 runs (94 to 103 atoms): 135 to 183 s each on 16 vCPUs (AMD EPYC).", "optB88-vdW single point on a slab in our DFT code, with a search for lower electronic states, 2 runs (94 to 103 atoms): 64 to 70 s each on 16 vCPUs (AMD EPYC).", "RPBE single point on a slab in our DFT code, with a search for lower electronic states, 2 runs (94 to 103 atoms): 39 to 69 s each on 16 vCPUs (AMD EPYC, Intel Xeon).", "rev-vdW-DF2 force constants of an adsorbate by finite differences in our DFT code, 2 runs (103 atoms): 513 to 1,016 s each on 16 vCPUs (Intel Xeon)."]}